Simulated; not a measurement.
{"formula": "Al7BN8", "space_group": "Cm", "property": "a dopant's or impurity's charge states, levels and formation energy", "of": {"defect": "Ru on Al's site", "site": ["Al", "4b", 0.3422, 0.2447, 0.1726]}, "series": ["Guests on Al's site in Al7BN8 (Cm)", "Ru on Al's site in different crystals"], "results": {"r²SCAN": {"method": {"name": "r²SCAN supercell at one k-point, searched from several starting structures in PBEsol, corrected for its size, and set against HSE06's band edges, with the energies of the states that are stable or nearly so from a larger supercell of 240 atoms", "program": "VASP 6.6.1 for the supercells and the alignment of the band edges, and our DFT code for the host's permittivities, gap in HSE06 and competing phases, with our own scripts for the search, the relaxations and the size correction", "known_error": "As it's run here, against 33 measured levels of 4d and 5d metals on a site (21 in Si or Ge), this method was 0.18 eV off on average, or 14% of the gap (35% at worst), and mostly too high, where guessing mid-gap is 26% off. Any that it didn't find in the gap (5) count as at its edge. That passed our mark. The tests of the method as it's run here weren't blind: the calculation, and our rules for which values count, were refined after results on those cases had been seen, though nothing was fitted to them. Formation energies were checked only for 8 interstitial 3d metals in Si, and were 0.43 eV (16%) from measured ones on average, and mostly too low.", "formation_energies": "They are VASP's, all lowered by 0.08 eV, which is our DFT code's difference from it on single points at a charge of 0, each with its own elements. That is because VASP's PAW files here are lighter."}, "values": {"host_band_gap_in_HSE06_eV": 5.08, "stable_charges": [3, 2, 1, 0, -1, -2, -3], "transition_levels": [{"charges": "+3/+2", "above_valence_band_eV": 0.8, "below_conduction_band_eV": 4.28}, {"charges": "+2/+1", "above_valence_band_eV": 1.54, "below_conduction_band_eV": 3.54}, {"charges": "+1/0", "above_valence_band_eV": 2.51, "below_conduction_band_eV": 2.58}, {"charges": "0/-1", "above_valence_band_eV": 3.26, "below_conduction_band_eV": 1.82}, {"charges": "-1/-2", "above_valence_band_eV": 4.12, "below_conduction_band_eV": 0.97}, {"charges": "-2/-3", "above_valence_band_eV": 4.4, "below_conduction_band_eV": 0.68}], "formation_energy_with_fermi_level_at_valence_band_top_eV": {"+4": -0.63, "+3": -0.95, "+2": -0.15, "+1": 1.4, "0": 3.9, "-1": 7.17, "-2": 11.28, "-3": 15.69, "-4": 20.84, "-5": 26.49}, "formation_energy_with_fermi_level_in_mid_gap_eV": 3.9, "growth_for_these_energies": {"favours_the_defect": "most", "chemical_potentials_from_elements_at_0_K_eV": {"Ru": 0.0, "Al": -2.23}, "in_equilibrium_with": ["the phases into which the crystal would decompose, in its place", "N₂ gas at 1000 K and 1 bar", "elemental Ru", "solid AlN from the Materials Project"]}, "unpaired_electrons": {"+3": 2, "+2": 1, "+1": 0, "0": 1, "-1": 2, "-2": null, "-3": null}, "capture_of_a_carrier": {"charge_before": 1, "captures": "electron", "zero_phonon_line_eV": 2.58, "relaxation_energy_eV": 0.81, "mean_phonon_energy_meV": 79, "huang_rhys_factor": 10.2, "classical_barrier_to_nonradiative_capture_eV": 0.97, "emission_peak_if_radiative_eV": 1.77, "emission_width_at_300_K_eV": 0.62}}, "bader_charges": {"method": "Bader's partition of r²SCAN's density in our DFT code, on VASP's structures and spins, in units of e. They are usually much smaller than formal charges.", "by_the_cell's_charge": {"+3": {"guest": 1.62, "atom_that_it_replaces": 2.5, "nearest_neighbours": [{"element": "N", "count": 4, "mean_charge": -1.72, "in_the_perfect_crystal": -2.45}]}, "+2": {"guest": 1.43, "atom_that_it_replaces": 2.5, "nearest_neighbours": [{"element": "N", "count": 4, "mean_charge": -1.85, "in_the_perfect_crystal": -2.45}]}, "+1": {"guest": 1.21, "atom_that_it_replaces": 2.5, "nearest_neighbours": [{"element": "N", "count": 4, "mean_charge": -1.97, "in_the_perfect_crystal": -2.45}]}, "0": {"guest": 0.98, "atom_that_it_replaces": 2.5, "nearest_neighbours": [{"element": "N", "count": 4, "mean_charge": -2.11, "in_the_perfect_crystal": -2.45}]}, "−1": {"guest": 0.64, "atom_that_it_replaces": 2.5, "nearest_neighbours": [{"element": "N", "count": 4, "mean_charge": -2.21, "in_the_perfect_crystal": -2.45}]}, "−2": {"guest": 0.13, "atom_that_it_replaces": 2.5, "nearest_neighbours": [{"element": "N", "count": 5, "mean_charge": -2.3, "in_the_perfect_crystal": -2.46}]}, "−3": {"guest": -0.32, "atom_that_it_replaces": 2.5, "nearest_neighbours": [{"element": "N", "count": 4, "mean_charge": -2.32, "in_the_perfect_crystal": -2.45}]}}}, "second_code": {"method": "Our DFT code repeated the stable states in r²SCAN as single points on VASP's structures and spins, with its own PAW files and its own energies of the elements. It then searched each for a lower electronic state, with the spin free and the atoms held. The structures, the band edges, any change in a larger supercell and any hydrogen-like estimate are taken from the first calculation, so those aren't checked.", "levels_above_valence_band": {"(+3/+2)": {"VASP_eV": 0.8, "dft_eV": 0.84, "difference_as_percent_of_the_gap": 0.7}, "(+2/+1)": {"VASP_eV": 1.54, "dft_eV": 1.6, "difference_as_percent_of_the_gap": 1.2}, "(+1/0)": {"VASP_eV": 2.51, "dft_eV": 2.51, "difference_as_percent_of_the_gap": 0.1}, "(0/−1)": {"VASP_eV": 3.26, "dft_eV": 3.26, "difference_as_percent_of_the_gap": 0.0}, "(−1/−2)": {"VASP_eV": 4.12, "dft_eV": 4.11, "difference_as_percent_of_the_gap": -0.2}, "(−2/−3)": {"VASP_eV": 4.4, "dft_eV": 4.34, "difference_as_percent_of_the_gap": -1.2}}, "formation_energy_from_the_elements_in_mid_gap": {"VASP_eV": 6.21, "dft_eV": 6.13, "difference_as_percent": -1.3}, "search_by_charge": {"+3": "It found no state more than 0.05 eV lower.", "+2": "It found no state more than 0.05 eV lower.", "+1": "It found no state more than 0.05 eV lower.", "0": "It found no state more than 0.05 eV lower.", "−1": "It found no state more than 0.05 eV lower.", "−2": "It found no state more than 0.05 eV lower.", "−3": "It found no state more than 0.05 eV lower."}}, "g0w0": {"method": "Our DFT code ran G₀W₀ from r²SCAN, without spin–orbit coupling, on the host's own cell, with a k-mesh of 3×3×3, and on the defect's closed shells, with the supercell's 96 sites and one k-point. A closed shell's quasiparticle gives the level with the atoms held, and our own code corrects that for the cell's size, taking its charge as a point. VASP's energy of the relaxation that follows is added where an electron leaves, and subtracted where one arrives. A level that takes several electrons at once is the mean of its steps. These levels weren't converged in the cell's size or checked against measurements, and a d or f level can depend strongly on the functional from which G₀W₀ starts.", "host's_gap_eV": 5.84, "levels": {"(+2/+1)": {"r²SCAN's_level_as_percent_of_HSE06's_gap": 30, "G₀W₀'s_level_above_its_valence_band_eV": 1.76, "as_percent_of_its_gap": 30, "steps": [{"from_charge": 1, "to_charge": 2, "G₀W₀'s_level_with_the_atoms_held_eV": 0.82, "r²SCAN's_relaxation_energy_eV": 0.87, "change_in_a_larger_supercell_eV": 0.07}]}, "(+1/0)": {"r²SCAN's_level_as_percent_of_HSE06's_gap": 49, "G₀W₀'s_level_above_its_valence_band_eV": 2.71, "as_percent_of_its_gap": 46, "steps": [{"from_charge": 1, "to_charge": 0, "G₀W₀'s_level_with_the_atoms_held_eV": 3.53, "r²SCAN's_relaxation_energy_eV": 0.81, "change_in_a_larger_supercell_eV": -0.01}]}}}}, "HSE06": {"method": {"name": "HSE06 supercell at one k-point, with the atoms relaxed from where r²SCAN left them after a search in PBEsol, and also from where the other hybrid did, and corrected for its size, with r²SCAN's changes of energy in a larger supercell of 240 atoms", "program": "Our DFT code, after the semilocal runs in VASP 6.6.1, with our own scripts for the search, the relaxations and the size correction", "known_error": "As it's run here, against 33 measured levels of 4d and 5d metals on a site (21 in Si or Ge), this method was 0.12 eV off on average, or 10% of the gap (32% at worst), and mostly too high, where guessing mid-gap is 26% off. Any that it didn't find in the gap (6) count as at its edge. That passed our mark. The tests of the method as it's run here weren't blind: the calculation, and our rules for which values count, were refined after results on those cases had been seen, though nothing was fitted to them."}, "values": {"host_band_gap_eV": 5.04, "stable_charges": [3, 2, 1, 0, -1, -2, -3], "transition_levels": [{"charges": "+3/+2", "above_valence_band_eV": 0.48, "below_conduction_band_eV": 4.56}, {"charges": "+2/+1", "above_valence_band_eV": 1.35, "below_conduction_band_eV": 3.69}, {"charges": "+1/0", "above_valence_band_eV": 2.3, "below_conduction_band_eV": 2.75}, {"charges": "0/-1", "above_valence_band_eV": 3.12, "below_conduction_band_eV": 1.93}, {"charges": "-1/-2", "above_valence_band_eV": 4.02, "below_conduction_band_eV": 1.02}, {"charges": "-2/-3", "above_valence_band_eV": 4.29, "below_conduction_band_eV": 0.76}], "capture_of_a_carrier": {"charge_before": 1, "captures": "electron", "zero_phonon_line_eV": 2.75, "relaxation_energy_eV": 0.9, "mean_phonon_energy_meV": 82, "huang_rhys_factor": 11.0, "classical_barrier_to_nonradiative_capture_eV": 0.95, "emission_peak_if_radiative_eV": 1.85, "emission_width_at_300_K_eV": 0.67}}}, "DD-RSH-CAM": {"method": {"name": "DD-RSH-CAM supercell at one k-point, with the atoms relaxed from where r²SCAN left them after a search in PBEsol, and also from where the other hybrid did, and corrected for its size, with r²SCAN's changes of energy in a larger supercell of 240 atoms", "program": "Our DFT code, after the semilocal runs in VASP 6.6.1, with our own scripts for the search, the relaxations and the size correction", "known_error": "As it's run here, against 31 measured levels of 4d and 5d metals on a site (21 in Si or Ge), this method was 0.17 eV off on average, or 13% of the gap (32% at worst), and mostly too high, where guessing mid-gap is 25% off. Any that it didn't find in the gap (6) count as at its edge. That passed our mark. It gave no value for 2 more. The tests of the method as it's run here weren't blind: the calculation, and our rules for which values count, were refined after results on those cases had been seen, though nothing was fitted to them."}, "values": {"host_band_gap_eV": 5.89, "stable_charges": [3, 2, 1, 0, -1, -2, -3, -4], "transition_levels": [{"charges": "+3/+2", "above_valence_band_eV": 0.98, "below_conduction_band_eV": 4.92}, {"charges": "+2/+1", "above_valence_band_eV": 1.88, "below_conduction_band_eV": 4.01}, {"charges": "+1/0", "above_valence_band_eV": 2.72, "below_conduction_band_eV": 3.17}, {"charges": "0/-1", "above_valence_band_eV": 3.62, "below_conduction_band_eV": 2.27}, {"charges": "-1/-2", "above_valence_band_eV": 4.51, "below_conduction_band_eV": 1.38}, {"charges": "-2/-3", "above_valence_band_eV": 4.87, "below_conduction_band_eV": 1.02}, {"charges": "-3/-4", "above_valence_band_eV": 5.83, "below_conduction_band_eV": 0.06}], "capture_of_a_carrier": {"charge_before": 1, "captures": "electron", "zero_phonon_line_eV": 3.17, "relaxation_energy_eV": 0.97, "mean_phonon_energy_meV": 83, "huang_rhys_factor": 11.7, "classical_barrier_to_nonradiative_capture_eV": 1.25, "emission_peak_if_radiative_eV": 2.2, "emission_width_at_300_K_eV": 0.7}}}}, "agreement": "The functionals r²SCAN, HSE06 and DD-RSH-CAM agree that this defect can turn positive (a donor level) or negative (an acceptor level), but not on its charges: in r²SCAN and HSE06 it is stable at a charge of +3, +2, +1, 0, −1, −2 and −3; in DD-RSH-CAM at +3, +2, +1, 0, −1, −2, −3 and −4. A level counts here however deep it is, and needn't dope the crystal. Of the levels that can be compared, (+3/+2) differs most: r²SCAN, HSE06 and DD-RSH-CAM put it 16%, 10% and 17% of the way up their gaps, and differ by 7% of the gap. These results aren't independent: the hybrids start from r²SCAN's structures and spins, or from each other's, and try no other charge, and r²SCAN takes HSE06's band edges. At a charge of −2 their spins differ, with a net moment of 1 μB in r²SCAN, 1 μB in HSE06 and 3 μB in DD-RSH-CAM.", "formation_energy_from_the_elements_in_mid_gap": {"about": "The guest comes from its element at 0 K, and any atom that it replaces returns to its own, so no compound limits their chemical potentials. The Fermi level is in the middle of HSE06's gap, and each method has its own lowest charge there. The elements have r²SCAN's structures and magnetic orders in each method, but for weak moments and moves worth under 0.05 eV, and any change that r²SCAN found in a larger supercell is added in each. Unless it's noted otherwise, the r²SCAN and rev-vdW-DF2 values are VASP's, shifted by our DFT code's difference from it on single points in r²SCAN. The HSE06 value comes from the same code and supercells as its levels, with no dispersion forces. The rev-vdW-DF2 value comes from single points in VASP on r²SCAN's structures and spins, at each charge within 0.5 eV of the lowest in r²SCAN. HSE06's and rev-vdW-DF2's formation energies haven't been checked against measurements. HSE06's value rests on elemental Ru, and a hybrid is poorly suited to a metal with partly filled d bands.", "r²SCAN": {"program": "VASP, shifted towards our DFT code", "charge": 0, "energy_eV": 6.13}, "HSE06": {"program": "our DFT code", "charge": 0, "energy_eV": 5.65, "by_charge_with_fermi_level_at_valence_band_top_eV": {"+3": 1.52, "+2": 2.0, "+1": 3.36, "0": 5.65, "−1": 8.77, "−2": 12.79, "−3": 17.08}}, "rev-vdW-DF2": {"program": "VASP, shifted towards our DFT code", "charge": 0, "energy_eV": 6.15}, "agreement": {"on_the_sign": "they agree", "spread_eV": 0.5, "spread_as_percent_of_the_mean_size": 8}}, "explaining_quantities": {"about": "These are for the first supercell, and the charges that came out stable, except those whose energy is only an estimate. Each functional relaxes from the last one's structure, and stops once it's predicted to gain under 8 meV more (16 in r²SCAN, after its first step), so distances may be a few hundredths of an Å off its own minimum, or still the last one's. One k-point can split bonds that should be equal, by as much as 6% for a soft centre in a narrow gap, and so a splitting of that size doesn't show a real distortion. A guest's move off its site may be false too. Orbitals are Kohn–Sham ones at the supercell's one k-point, which misses the band edges, and count from that functional's own valence-band top with no correction for the cell's charge, so they aren't transition levels. The nearest atoms needn't all be bonded.", "host_band_edges_on_r²SCAN's_structure_with_the_mean_potentials_aligned": {"r²SCAN": {"valence_band_top_eV": 0.0, "conduction_band_bottom_eV": 4.35}, "HSE06": {"valence_band_top_eV": -0.65, "conduction_band_bottom_eV": 4.43}}, "host_static_permittivity_in_r²SCAN_principal_values": [8.9, 9.5, 9.6], "r²SCAN": {"moments_and_shares": "within VASP's atomic spheres", "nearest_atoms_of_the_replaced_atom_Å": {"N": [1.85, 1.88, 1.93, 1.93]}, "by_charge": {"+3": {"nearest_atoms_Å": {"N": [1.8, 1.82, 1.91, 1.96]}, "guest_off_its_site_Å": 0.19, "largest_move_of_a_host_atom_Å": 0.48, "the_cell's_moment_μB": 2, "moment_on_the_guest_μB": 1.12, "highest_filled_orbital": {"eV": 0.08, "percent_on_the_guest": 43}, "lowest_empty_orbital": {"eV": 1.03, "percent_on_the_guest": 65}}, "+2": {"nearest_atoms_Å": {"N": [1.8, 1.91, 1.99, 2.03]}, "guest_off_its_site_Å": 0.22, "largest_move_of_a_host_atom_Å": 0.49, "the_cell's_moment_μB": 1, "moment_on_the_guest_μB": 0.63, "highest_filled_orbital": {"eV": 0.71, "percent_on_the_guest": 64}, "lowest_empty_orbital": {"eV": 1.35, "percent_on_the_guest": 68}}, "+1": {"nearest_atoms_Å": {"N": [1.92, 1.99, 2.02, 2.05]}, "guest_off_its_site_Å": 0.19, "largest_move_of_a_host_atom_Å": 0.13, "the_cell's_moment_μB": 0, "highest_filled_orbital": {"eV": 1.03, "percent_on_the_guest": 70}, "lowest_empty_orbital": {"eV": 2.33, "percent_on_the_guest": 67}}, "0": {"nearest_atoms_Å": {"N": [2.0, 2.06, 2.1, 2.1]}, "guest_off_its_site_Å": 0.25, "largest_move_of_a_host_atom_Å": 0.26, "the_cell's_moment_μB": 1, "moment_on_the_guest_μB": 0.74, "highest_filled_orbital": {"eV": 1.79, "percent_on_the_guest": 64}, "lowest_empty_orbital": {"eV": 2.75, "percent_on_the_guest": 65}}, "-1": {"nearest_atoms_Å": {"N": [2.1, 2.12, 2.13, 2.15]}, "guest_off_its_site_Å": 0.35, "largest_move_of_a_host_atom_Å": 0.33, "the_cell's_moment_μB": 2, "moment_on_the_guest_μB": 1.33, "highest_filled_orbital": {"eV": 2.09, "percent_on_the_guest": 79}, "lowest_empty_orbital": {"eV": 3.43, "percent_on_the_guest": 75}}, "-2": {"is_settled": false, "nearest_atoms_Å": {"N": [2.09, 2.14, 2.22, 2.23, 2.54]}, "guest_off_its_site_Å": 0.48, "largest_move_of_a_host_atom_Å": 0.37, "the_cell's_moment_μB": 1, "moment_on_the_guest_μB": 0.88, "highest_filled_orbital": {"eV": 2.48, "percent_on_the_guest": 57}, "lowest_empty_orbital": {"eV": 3.5, "percent_on_the_guest": 82}}, "-3": {"is_settled": false, "nearest_atoms_Å": {"N": [2.1, 2.13, 2.31, 2.39], "Al": [2.6, 2.62, 2.63]}, "guest_off_its_site_Å": 0.5, "largest_move_of_a_host_atom_Å": 0.52, "the_cell's_moment_μB": 2, "moment_on_the_guest_μB": 1.59, "highest_filled_orbital": {"eV": 2.55, "percent_on_the_guest": 73}, "lowest_empty_orbital": {"eV": 3.79, "percent_on_the_guest": 84}}}}, "HSE06": {"moments_and_shares": "Hirshfeld's and Voronoi's, in our DFT code", "nearest_atoms_of_the_replaced_atom_Å": {"N": [1.85, 1.88, 1.93, 1.93]}, "by_charge": {"+3": {"nearest_atoms_Å": {"N": [1.77, 1.79, 1.89, 1.93]}, "guest_off_its_site_Å": 0.19, "largest_move_of_a_host_atom_Å": 0.49, "the_cell's_moment_μB": 2, "moment_on_the_guest_μB": 1.1, "highest_filled_orbital": {"eV": 0.01, "percent_on_the_guest": 26}, "lowest_empty_orbital": {"eV": 2.02, "percent_on_the_guest": 51}}, "+2": {"nearest_atoms_Å": {"N": [1.77, 1.88, 1.96, 2.0]}, "guest_off_its_site_Å": 0.22, "largest_move_of_a_host_atom_Å": 0.49, "the_cell's_moment_μB": 1, "moment_on_the_guest_μB": 0.62, "highest_filled_orbital": {"eV": 0.47, "percent_on_the_guest": 43}, "lowest_empty_orbital": {"eV": 2.42, "percent_on_the_guest": 53}}, "+1": {"nearest_atoms_Å": {"N": [1.89, 1.96, 1.99, 2.02]}, "guest_off_its_site_Å": 0.18, "largest_move_of_a_host_atom_Å": 0.09, "the_cell's_moment_μB": 0, "highest_filled_orbital": {"eV": 0.79, "percent_on_the_guest": 49}, "lowest_empty_orbital": {"eV": 3.42, "percent_on_the_guest": 50}}, "0": {"nearest_atoms_Å": {"N": [1.97, 2.03, 2.07, 2.07]}, "guest_off_its_site_Å": 0.25, "largest_move_of_a_host_atom_Å": 0.23, "the_cell's_moment_μB": 1, "moment_on_the_guest_μB": 0.73, "highest_filled_orbital": {"eV": 1.62, "percent_on_the_guest": 46}, "lowest_empty_orbital": {"eV": 3.71, "percent_on_the_guest": 43}}, "-1": {"nearest_atoms_Å": {"N": [2.09, 2.11, 2.11, 2.12]}, "guest_off_its_site_Å": 0.32, "largest_move_of_a_host_atom_Å": 0.3, "the_cell's_moment_μB": 2, "moment_on_the_guest_μB": 1.34, "highest_filled_orbital": {"eV": 2.23, "percent_on_the_guest": 39}, "lowest_empty_orbital": {"eV": 4.5, "percent_on_the_guest": 42}}, "-2": {"nearest_atoms_Å": {"N": [2.08, 2.13, 2.21, 2.22, 2.53]}, "guest_off_its_site_Å": 0.47, "largest_move_of_a_host_atom_Å": 0.36, "the_cell's_moment_μB": 1, "moment_on_the_guest_μB": 0.84, "highest_filled_orbital": {"eV": 2.64, "percent_on_the_guest": 35}, "lowest_empty_orbital": {"eV": 4.71, "percent_on_the_guest": 64}}, "-3": {"nearest_atoms_Å": {"N": [2.09, 2.12, 2.29, 2.38]}, "guest_off_its_site_Å": 0.5, "largest_move_of_a_host_atom_Å": 0.55, "the_cell's_moment_μB": 2, "moment_on_the_guest_μB": 1.53, "highest_filled_orbital": {"eV": 2.65, "percent_on_the_guest": 37}, "lowest_empty_orbital": {"eV": 5.02, "percent_on_the_guest": 63}}}}, "DD-RSH-CAM": {"moments_and_shares": "Hirshfeld's and Voronoi's, in our DFT code", "nearest_atoms_of_the_replaced_atom_Å": {"N": [1.85, 1.88, 1.93, 1.93]}, "by_charge": {"+3": {"nearest_atoms_Å": {"N": [1.76, 1.77, 1.88, 1.92]}, "guest_off_its_site_Å": 0.19, "largest_move_of_a_host_atom_Å": 0.5, "the_cell's_moment_μB": 2, "moment_on_the_guest_μB": 1.18, "highest_filled_orbital": {"eV": -0.15, "percent_on_the_guest": 20}, "lowest_empty_orbital": {"eV": 3.16, "percent_on_the_guest": 52}}, "+2": {"nearest_atoms_Å": {"N": [1.76, 1.87, 1.96, 1.99]}, "guest_off_its_site_Å": 0.21, "largest_move_of_a_host_atom_Å": 0.5, "the_cell's_moment_μB": 1, "moment_on_the_guest_μB": 0.66, "highest_filled_orbital": {"eV": 0.29, "percent_on_the_guest": 38}, "lowest_empty_orbital": {"eV": 3.55, "percent_on_the_guest": 53}}, "+1": {"nearest_atoms_Å": {"N": [1.89, 1.96, 1.98, 2.01]}, "guest_off_its_site_Å": 0.15, "largest_move_of_a_host_atom_Å": 0.09, "the_cell's_moment_μB": 0, "highest_filled_orbital": {"eV": 0.53, "percent_on_the_guest": 43}, "lowest_empty_orbital": {"eV": 4.51, "percent_on_the_guest": 49}}, "0": {"nearest_atoms_Å": {"N": [1.97, 2.04, 2.06, 2.07]}, "guest_off_its_site_Å": 0.23, "largest_move_of_a_host_atom_Å": 0.23, "the_cell's_moment_μB": 1, "moment_on_the_guest_μB": 0.78, "highest_filled_orbital": {"eV": 1.43, "percent_on_the_guest": 40}, "lowest_empty_orbital": {"eV": 4.72, "percent_on_the_guest": 42}}, "-1": {"nearest_atoms_Å": {"N": [2.1, 2.11, 2.11, 2.13]}, "guest_off_its_site_Å": 0.28, "largest_move_of_a_host_atom_Å": 0.3, "the_cell's_moment_μB": 2, "moment_on_the_guest_μB": 1.46, "highest_filled_orbital": {"eV": 2.23, "percent_on_the_guest": 39}, "lowest_empty_orbital": {"eV": 5.67, "percent_on_the_guest": 46}}, "-2": {"nearest_atoms_Å": {"N": [2.15, 2.15, 2.2, 2.25]}, "guest_off_its_site_Å": 0.29, "largest_move_of_a_host_atom_Å": 0.35, "the_cell's_moment_μB": 3, "moment_on_the_guest_μB": 2.2, "highest_filled_orbital": {"eV": 2.59, "percent_on_the_guest": 40}, "lowest_empty_orbital": {"eV": 5.99, "percent_on_the_guest": 38}}, "-3": {"nearest_atoms_Å": {"N": [2.09, 2.12, 2.31, 2.42]}, "guest_off_its_site_Å": 0.51, "largest_move_of_a_host_atom_Å": 0.56, "the_cell's_moment_μB": 2, "moment_on_the_guest_μB": 1.65, "highest_filled_orbital": {"eV": 2.85, "percent_on_the_guest": 34}, "lowest_empty_orbital": {"eV": 6.39, "percent_on_the_guest": 54}}, "-4": {"nearest_atoms_Å": {"N": [2.16, 2.19, 2.37, 2.47], "Al": [2.48, 2.55, 2.58, 2.6]}, "guest_off_its_site_Å": 0.58, "largest_move_of_a_host_atom_Å": 0.67, "the_cell's_moment_μB": 1, "moment_on_the_guest_μB": 0.82, "highest_filled_orbital": {"eV": 2.79, "percent_on_the_guest": 38}, "lowest_empty_orbital": {"eV": 6.55, "percent_on_the_guest": 40}}}}}, "structure": {"host": {"relaxed_in": "r²SCAN", "relaxed_by": "our DFT code", "cell": {"a": 9.766, "b": 6.092, "c": 7.183, "beta": 132.7}, "sites": [["Al", "2a", 0, 0, 0], ["Al", "2a", 0.0951, 0, 0.6771], ["Al", "2a", 0.5158, 0, 0.004], ["Al", "4b", 0.2637, 0.2519, 0.5113], ["Al", "4b", 0.3422, 0.2447, 0.1726], ["B", "2a", 0.5887, 0, 0.6741], ["N", "2a", 0.3234, 0, 0.0039], ["N", "2a", 0.4203, 0, 0.671], ["N", "2a", 0.7938, 0, 0.9766], ["N", "2a", 0.9055, 0, 0.6749], ["N", "4b", 0.0727, 0.2707, 0.5221], ["N", "4b", 0.1504, 0.2458, 0.1743]], "starting_structure": "an ordered model of a disordered alloy, made by putting other elements into a structure from the Materials Project or the Crystallography Open Database and relaxing it with the learned potential PET-OMat"}, "defect_in_r²SCAN": {"supercell_vectors_Å": [[9.766, 0.0, 0.005], [4.883, -9.137, 0.003], [-0.018, 0.0, -10.558]], "the_16_nearest_atoms_from_the_guest_by_charge_Å": {"+3": [["N", 0.54, 0.12, 1.71], ["N", 0.41, 1.54, -0.89], ["N", 0.51, -1.59, -0.94], ["N", -1.95, -0.06, -0.04], ["N", 2.87, -0.03, -0.05], ["Al", 2.34, 1.5, -0.94], ["Al", 2.48, -0.01, 1.75], ["Al", -2.48, 1.52, -0.99], ["Al", 2.46, -1.59, -0.95], ["Al", -0.16, 1.62, 2.64], ["Al", -2.55, -0.07, 1.8], ["Al", -0.18, -3.12, 0.0], ["Al", -0.17, 3.13, 0.04], ["Al", -0.18, -1.57, -2.72], ["Al", -2.66, -1.62, -0.98], ["B", -0.31, 1.47, -3.1]], "+2": [["N", 0.49, 0.24, 1.71], ["N", 0.46, -1.61, -0.93], ["N", 0.31, 1.6, -1.15], ["N", -2.03, -0.03, 0.0], ["N", 2.77, 0.01, -0.04], ["Al", 2.23, 1.54, -0.96], ["Al", 2.39, 0.03, 1.77], ["Al", 2.39, -1.57, -0.93], ["Al", -0.24, -3.08, 0.02], ["Al", -0.23, -1.55, -2.69], ["Al", -2.56, 1.53, -0.93], ["Al", -0.22, 3.13, 0.0], ["B", -0.28, 1.53, -2.73], ["Al", -2.59, -0.03, 1.81], ["Al", -0.22, 1.68, 2.68], ["Al", -2.71, -1.56, -0.93]], "+1": [["N", 0.51, -1.58, -0.96], ["N", 0.39, -0.09, 1.95], ["N", 0.31, 1.66, -1.11], ["N", -2.05, 0.02, -0.01], ["N", 2.73, 0.06, 0.0], ["Al", 2.22, 1.59, -0.94], ["Al", 2.32, 0.03, 1.82], ["Al", 2.41, -1.52, -0.93], ["Al", -0.21, -3.03, 0.0], ["Al", -0.21, -1.5, -2.69], ["B", -0.25, -1.53, 2.68], ["Al", -2.54, 1.57, -0.92], ["Al", -0.19, 1.6, 2.68], ["B", -0.26, 1.58, -2.7], ["Al", -2.6, 0.04, 1.78], ["Al", -0.21, 3.16, 0.01]], "0": [["N", 0.47, -1.64, -1.04], ["N", 0.34, -0.23, 2.01], ["N", -2.1, -0.03, -0.06], ["N", 0.25, 1.64, -1.29], ["N", 2.67, 0.0, -0.06], ["Al", 2.13, 1.52, -1.02], ["Al", 2.23, -0.06, 1.77], ["Al", 2.33, -1.58, -0.99], ["Al", -0.23, 1.5, 2.63], ["Al", -0.24, -3.05, -0.06], ["Al", -0.24, 3.08, -0.1], ["B", -0.28, -1.57, 2.65], ["Al", -2.57, 1.5, -0.99], ["Al", -0.24, -1.53, -2.73], ["Al", -2.63, -0.03, 1.72], ["B", -0.29, 1.55, -2.77]], "-1": [["N", 0.3, -0.38, 2.04], ["N", 0.22, 1.6, -1.38], ["N", 0.42, -1.79, -1.08], ["N", -2.14, -0.14, -0.1], ["N", 2.62, -0.12, -0.09], ["Al", 2.06, 1.42, -1.06], ["Al", 2.16, -0.18, 1.74], ["Al", -0.27, 1.36, 2.52], ["Al", -0.28, 2.92, -0.12], ["Al", 2.25, -1.7, -1.02], ["Al", -2.61, 1.38, -1.01], ["B", -0.31, -1.69, 2.63], ["Al", -2.66, -0.14, 1.67], ["Al", -0.28, -3.16, -0.1], ["B", -0.33, 1.45, -2.81], ["Al", -0.28, -1.65, -2.74]], "-2, not settled": [["N", 0.22, -0.49, 2.02], ["N", 0.13, 1.53, -1.5], ["N", 0.31, -1.87, -1.16], ["N", -2.22, -0.21, -0.15], ["N", 2.53, -0.19, -0.15], ["Al", 1.95, 1.35, -1.11], ["Al", 2.06, -0.24, 1.69], ["Al", -0.35, 1.31, 2.34], ["Al", -0.36, 2.74, -0.12], ["Al", 2.13, -1.77, -1.07], ["B", -0.41, -1.76, 2.57], ["Al", -2.69, 1.3, -1.06], ["Al", -2.74, -0.2, 1.6], ["B", -0.42, 1.37, -2.88], ["Al", -0.37, -3.21, -0.17], ["Al", -0.38, -1.72, -2.8]], "-3, not settled": [["N", 0.27, -0.54, 2.02], ["N", 0.23, 1.46, -1.54], ["N", 0.41, -1.92, -1.2], ["N", -2.36, -0.33, -0.21], ["Al", 2.09, -0.3, 1.52], ["Al", 2.04, 1.21, -1.11], ["Al", -0.28, 1.29, 2.27], ["Al", -0.28, 2.67, -0.17], ["N", 2.81, -0.3, -0.24], ["Al", 2.24, -1.83, -1.13], ["Al", -2.63, 1.22, -1.11], ["Al", -2.71, -0.24, 1.55], ["B", -0.48, -1.5, 2.76], ["B", -0.34, 1.31, -2.91], ["Al", -0.26, -3.35, -0.29], ["Al", -0.29, -1.79, -2.84]]}}}, "notes": {"on all the methods": ["Charges from +5 to −5 were calculated, in a supercell of 96 atoms whose images lie 9.8 Å apart. There, at one mean-value k-point, away from Γ, VASP relaxed 325 defect structures with PBEsol, and then, with r²SCAN, the best at each charge that the defect held. A relaxation stops, often at its first step in the second functional, once it is predicted to gain under 4 meV more in the first or 8 meV in the second (16 after its first step), and that gain is counted. One that runs out of steps may have up to 50 meV left. The size correction (after Kumagai and Oba) uses a static permittivity of 8.9 to 9.6 by axis. Of the structures in PBEsol, 76 began from random distortions on the reported site, at charges of +4, +3, +2, +1, 0, −1, −2, −3 and −4. Where PBEsol left other forms near the best there, the lowest few were relaxed in r²SCAN too. Last, seven in PBEsol began from the best structure of a nearby charge. That stage, with its finds carried to nearby charges, lowered the first supercell's own state by 0.20 eV at −3, 0.41 eV at −4 and 0.45 eV at −5. Since the first supercell's size can decide between close structures, one more of them, at a charge of −4, was relaxed in r²SCAN in a larger one too. No clearly lower state came of that. Each of three sites of Al had its own search through the charges. The numbers here are for the site Al5, on which the defect costs least in r²SCAN, to within 0.05 eV, at a charge of 0. Of the five sites that Al has, only three were calculated.", "The levels on the other sites are only for information, and are from r²SCAN's energies in the first supercell, counted from HSE06's valence-band top. On Al4 it costs 0.17 eV more in mid-gap, and has (+3/+2) at 0.55 eV; (+2/+1) at 1.55 eV; (+1/0) at 2.88 eV; (0/−1) at 3.24 eV; (−1/−2) at 3.98 eV; (−2/−3) at 4.47 eV. On Al3 it costs 0.07 eV more in mid-gap, and has (+3/+2) at 0.29 eV; (+2/+1) at 1.04 eV; (+1/0) at 2.97 eV; (0/−1) at 3.72 eV; (−1/−2) at 4.52 eV; (−2/−3) at 4.94 eV.", "Only the nearest neighbours are listed, so longer bonds may be left out.", "An element's sites are numbered in the order in which the structure lists them.", "Every value leaves out spin–orbit coupling, which in r²SCAN hardly changes the host's gap.", "The host was relaxed with its symmetry kept. On a coarser k-mesh that both codes took, VASP's gap with the supercell's PAW files differs from our DFT code's in HSE06 by −0.005 eV (−0.1%), and in DD-RSH-CAM by −0.019 eV (−0.3%).", "DD-RSH-CAM's share of exact exchange comes from the electronic permittivity in r²SCAN, and wasn't made self-consistent. Fitted to the screening in the random-phase approximation on r²SCAN's bands, its inverse range is 1.45 Å⁻¹.", "The search can still miss a lower structure. In 91 settled defects of a random sample, twelve further random starting structures at each charge that they held lowered the least energy at some Fermi level by over 0.1 eV in 11, in r²SCAN's first supercell. The median of those falls was 0.4 eV (17% of the gap), and the largest 1.9 eV. Counting unstable charges too, 27 of 424 states fell by over 0.1 eV. This record's values include no such further random structures.", "At a charge of −3, −4 and −5, the stage with random starts replaced the search's earlier state, for a gain of under 0.5 eV. That earlier state may not have gone on to any larger supercell or hybrid, where it could be the lower. ", "To scale any error here, 0.1 eV is 2% of this crystal's gap in HSE06. The tests and other runs of ours that the methods' notes cite mostly used earlier builds of the programs."], "on r²SCAN": ["Aligned by the mean electrostatic potential, HSE06's valence-band top lies 0.65 eV below r²SCAN's, and its conduction-band bottom 0.08 eV above r²SCAN's, whose gap is 4.35 eV with the supercell's settings. Unless it is said below, a deep level stays put while those edges move, so its depth changes by that edge's shift.", "With r²SCAN, VASP also relaxed the states that are stable or nearly so in a larger supercell, of 240 atoms whose images lie 14.4 Å apart, and corrected them likewise. That changed their energies by −0.15 eV at +3, −0.09 eV at +2, −0.02 eV at +1, −0.03 eV at 0, −0.02 eV at −1, −0.02 eV at −2, −0.05 eV at −3 and −0.01 eV at −4. The results include those changes, while the structures and the relaxation that follows a capture are the first cell's. Any other charge takes the change of the nearest one that was repeated. Counting from the valence-band top, the first cell alone gave (+3/+2) at 0.74 eV; (+2/+1) at 1.48 eV; (+1/0) at 2.52 eV; (0/−1) at 3.25 eV; (−1/−2) at 4.12 eV; (−2/−3) at 4.43 eV.", "At a charge of −1, with two unpaired electrons and 79% of the atoms' spin on one Ru, it has 4 N at 2.10 to 2.15 Å, where Al had 4 N at 1.85 to 1.93 Å, and lies 0.3 Å off the site. At a charge of −2, with one unpaired electron and 84% of the atoms' spin on one Ru, it has 5 N at 2.09 to 2.54 Å, where Al had 4 N at 1.85 to 1.93 Å, and lies 0.5 Å off the site. At a charge of 0, with one unpaired electron and 81% of the atoms' spin on one Ru, it has 4 N at 2.00 to 2.10 Å, where Al had 4 N at 1.85 to 1.93 Å, and lies 0.3 Å off the site. At a charge of +1, it has 4 N at 1.92 to 2.05 Å, where Al had 4 N at 1.85 to 1.93 Å. At a charge of −3, with two unpaired electrons and 83% of the atoms' spin on one Ru, it has 4 N at 2.10 to 2.39 Å, where Al had 4 N at 1.85 to 1.93 Å, and lies 0.5 Å off the site.", "At a charge of −5 it or the atoms near it can rearrange, but the best such structure that was found misses being stable by 0.64 eV where it comes nearest: it has 4 N at 2.20 to 2.62 Å, 4 Al at 2.45 to 2.63 Å and 1 B at 2.49 Å, where Al had 4 N at 1.85 to 1.93 Å, and lies 0.5 Å off the site.", "These energies put the crystal 135 meV per atom above its competing phases of other formulas, so it is taken as level with them, which narrows the chemical potentials' range or fixes them.", "At a charge of +1 the defect can capture an electron from the conduction-band bottom, which frees 2.58 eV. The atoms then move, by 1.5 amu^½ Å in mass-weighted distance, and give 0.81 eV to phonons, so the emission peaks at 1.77 eV. Of that relaxation, 0.23 eV is the correction for the cell's size, mostly for the ions' polarisation beyond it. The motion and its forces are only those within the cell. By the forces that set off that motion, the phonons' mean energy is 79 meV, and so the Huang–Rhys factor is 10. That makes the band 0.59 eV wide at half its height in the cold, and 0.62 eV at 300 K. The two states' parabolas cross 0.97 eV up, which is the classical barrier to capture without light. Any error in HSE06's gap passes into these energies. Stiff modes rule the phonons' mean energy, so the Huang–Rhys factor is a lower bound. This isn't the light of a transition within Ru's own d or f shells, which wasn't calculated. The electron is taken from its band's edge, though by this method it first traps itself in this crystal, by perhaps 0.32 eV, which would lower the zero-phonon line by as much. In our tests of an earlier version of this method in GaN, emission peaks were 0.15 to 0.9 eV too low, or 4 to 26% of its gap.", "Where Ru has a partly filled d or f shell, its levels are less sure, since r²SCAN misplaces such a shell. The spin isn't settled, since in the first supercell, with three unpaired electrons the charge of −2 lies only about 0.04 eV higher than with one; and with no unpaired electrons the charge of −3 lies only about 0.02 eV higher than with two.", "With the Fermi level at the valence-band top, the formation energy is 0.41 eV at a charge of +5. By these runs that charge is never stable, and in a larger cell the defect may not keep it.", "N₂ is taken as no richer than at 1000 K and 1 bar, and all else is at 0 K. With the Fermi level less than 0.32 eV above the valence-band top its energy is below zero, so it would form until it had pushed the Fermi level back. No growth is in equilibrium with so unstable a crystal. ", "The size correction reaches 4.3 eV in the first supercell, so the energy at a charge of +4, +3, −3, −4 and −5 is less sure. Its structure at a charge of +3 and +2 isn't described here, and may differ by bonds that are broken or made. HSE06 often makes so wide a gap too narrow, by a few tenths of an eV or, in the widest, by over 2 eV, so levels may lie further from one edge or both than is given, and one just inside the true gap may be missed. The edges' error also passes into the formation energies of charged states, and of those with a shallow or localised carrier.", "The chemical potentials rest on energies at 0 K in r²SCAN, by our DFT code, of the elements, the host and any competing phases, each relaxed within its symmetry and searched for lower magnetic states in small cells. Those phases were picked from lists of known and predicted crystals by earlier calculations and learned potentials' estimates, so one may have been missed. Unmeasured cells that seem to be only the host with a little of the guest weren't counted."], "on HSE06": ["Our DFT code then relaxed the perfect cell and 18 of the defect's structures in HSE06, on the same lattice. The perfect cell's atoms moved by up to 0.01 Å, which gained 0.01 eV, and the defect's structures were given the same moves beforehand. The valence-band top and the gap of 5.04 eV are HSE06's by our DFT code for the crystal's own cell, whose atoms were relaxed likewise, but on a k-mesh and with its symmetry kept. That narrowed the gap by 0.04 eV.", "At each structure's end our DFT code searched for a lower electronic state, with the net spin free. The atoms were held in that search, so it can miss a state that is lower only once they have moved. For the states that count it found none more than 0.03 eV lower.", "At a charge of −2 the defect was also relaxed from the structure and spin that it has in DD-RSH-CAM, which gave no clearly lower state that it holds tightly. At a charge of −4 the defect was also relaxed from the structure and spin that it has in DD-RSH-CAM, which gave the state that counts, whose gain on relaxing is from there. At a charge of −5 the defect was also relaxed from the structure and spin that it has in DD-RSH-CAM, which gave the state that counts, whose gain on relaxing is from there.", "With r²SCAN, VASP also relaxed the states that are stable or nearly so in a larger supercell, of 240 atoms whose images lie 14.4 Å apart, and corrected them likewise. That changed their energies by −0.15 eV at +3, −0.09 eV at +2, −0.02 eV at +1, −0.03 eV at 0, −0.02 eV at −1, −0.02 eV at −2, −0.05 eV at −3 and −0.01 eV at −4. HSE06 wasn't run in that cell, and its energies at those charges are given the same changes. Any other charge takes the change of the nearest one that was repeated.", "As the Fermi level rises through the gap, the defect's charge goes from +3 to +2, then +1, then 0, then −1, then −2, then −3. (+3/+2) lies 0.48 eV above the valence-band top and 4.56 eV below the conduction-band bottom. (+2/+1) lies 1.35 eV above the valence-band top and 3.69 eV below the conduction-band bottom. (+1/0) lies 2.30 eV above the valence-band top and 2.75 eV below the conduction-band bottom. (0/−1) lies 3.12 eV above the valence-band top and 1.93 eV below the conduction-band bottom. (−1/−2) lies 4.02 eV above the valence-band top and 1.02 eV below the conduction-band bottom. (−2/−3) lies 4.29 eV above the valence-band top and 0.76 eV below the conduction-band bottom.", "Counting from the valence-band top, the study from r²SCAN's energies, in HSE06's gap of 5.08 eV on r²SCAN's structure, has (+3/+2) at 0.80 eV; (+2/+1) at 1.54 eV; (+1/0) at 2.51 eV; (0/−1) at 3.26 eV; (−1/−2) at 4.12 eV; (−2/−3) at 4.40 eV.", "At a charge of −1, with two unpaired electrons and 67% of the atoms' spin on one Ru, it has 4 N at 2.09 to 2.12 Å, where Al had 4 N at 1.85 to 1.93 Å, and lies 0.3 Å off the site. At a charge of 0, with one unpaired electron and 72% of the atoms' spin on one Ru, it has 4 N at 1.97 to 2.07 Å, where Al had 4 N at 1.85 to 1.93 Å. At a charge of −2, with one unpaired electron and 78% of the atoms' spin on one Ru, it has 5 N at 2.08 to 2.53 Å, where Al had 4 N at 1.85 to 1.93 Å, and lies 0.5 Å off the site. At a charge of +1, it has 4 N at 1.89 to 2.02 Å, where Al had 4 N at 1.85 to 1.93 Å. At a charge of −3, with two unpaired electrons and 75% of the atoms' spin on one Ru, it has 4 N at 2.09 to 2.38 Å, where Al had 4 N at 1.85 to 1.93 Å, and lies 0.5 Å off the site.", "At a charge of −5 it can rearrange, but the best such structure that was found misses being stable by 0.61 eV where it comes nearest: it has 4 N at 2.15 to 2.63 Å and 4 Al at 2.41 to 2.51 Å, where Al had 4 N at 1.85 to 1.93 Å, and lies 0.6 Å off the site.", "The defect's own relaxation in HSE06 gained 0.15 eV at +5, 0.10 eV at +4, 0.07 eV at +3, 0.07 eV at +2, 0.05 eV at +1, 0.04 eV at 0, 0.04 eV at −1, 0.01 eV at −2, 0.01 eV at −3, 0.02 eV at −4 and 0.03 eV at −5.", "At a charge of +1 the defect can capture an electron from the conduction-band bottom, which frees 2.75 eV. The atoms then move, by 1.6 amu^½ Å in mass-weighted distance, and give 0.90 eV to phonons, so the emission peaks at 1.85 eV. Of that relaxation, 0.24 eV is the correction for the cell's size, mostly for the ions' polarisation beyond it. The motion and its forces are only those within the cell. By the forces that set off that motion, the phonons' mean energy is 82 meV, and so the Huang–Rhys factor is 11. That makes the band 0.64 eV wide at half its height in the cold, and 0.67 eV at 300 K. The two states' parabolas cross 0.95 eV up, which is the classical barrier to capture without light. Any error in HSE06's gap passes into these energies. Stiff modes rule the phonons' mean energy, so the Huang–Rhys factor is a lower bound. This isn't the light of a transition within Ru's own d or f shells, which wasn't calculated. This hybrid's light, as it's calculated here, wasn't checked against measurement.", "Where Ru has a partly filled d or f shell, its levels are less sure, since its starting structures and spins come from semilocal functionals, and a hybrid too can misplace such a shell.", "HSE06 often makes so wide a gap too narrow, by a few tenths of an eV or, in the widest, by over 2 eV, so levels may lie further from one edge or both than is given, and one just inside the true gap may be missed."], "on DD-RSH-CAM": ["Our DFT code then relaxed the perfect cell and 16 of the defect's structures in DD-RSH-CAM, on the same lattice. The perfect cell's atoms hardly moved. The valence-band top and the gap of 5.89 eV are DD-RSH-CAM's by our DFT code for the crystal's own cell, whose atoms were relaxed likewise, but on a k-mesh and with its symmetry kept. That hardly changed the gap. DD-RSH-CAM's share of exact exchange falls from 100% at short range to 23% at long range, which is the inverse of the crystal's electronic permittivity, and is half way between at 0.3 Å.", "At each structure's end our DFT code searched for a lower electronic state, with the net spin free. The atoms were held in that search, so it can miss a state that is lower only once they have moved. For the states that count it found none more than 0.03 eV lower.", "At a charge of −4 the defect was also relaxed from the structure and spin that it has in HSE06, which gave no clearly lower state that it holds tightly.", "With r²SCAN, VASP also relaxed the states that are stable or nearly so in a larger supercell, of 240 atoms whose images lie 14.4 Å apart, and corrected them likewise. That changed their energies by −0.15 eV at +3, −0.09 eV at +2, −0.02 eV at +1, −0.03 eV at 0, −0.02 eV at −1, −0.02 eV at −2, −0.05 eV at −3 and −0.01 eV at −4. DD-RSH-CAM wasn't run in that cell, and its energies at those charges are given the same changes. Any other charge takes the change of the nearest one that was repeated.", "As the Fermi level rises through the gap, the defect's charge goes from +3 to +2, then +1, then 0, then −1, then −2, then −3, then −4. (+3/+2) lies 0.98 eV above the valence-band top and 4.92 eV below the conduction-band bottom. (+2/+1) lies 1.88 eV above the valence-band top and 4.01 eV below the conduction-band bottom. (+1/0) lies 2.72 eV above the valence-band top and 3.17 eV below the conduction-band bottom. (0/−1) lies 3.62 eV above the valence-band top and 2.27 eV below the conduction-band bottom. (−1/−2) lies 4.51 eV above the valence-band top and 1.38 eV below the conduction-band bottom. (−2/−3) lies 4.87 eV above the valence-band top and 1.02 eV below the conduction-band bottom. (−3/−4) lies 5.83 eV above the valence-band top and 0.06 eV below the conduction-band bottom.", "Counting from the valence-band top, the study from r²SCAN's energies, in HSE06's gap of 5.1 eV, has (+3/+2) at 0.80 eV; (+2/+1) at 1.54 eV; (+1/0) at 2.51 eV; (0/−1) at 3.26 eV; (−1/−2) at 4.12 eV; (−2/−3) at 4.40 eV. That puts (+3/+2) 4.28 eV, (+2/+1) 3.54 eV, (+1/0) 2.58 eV, (0/−1) 1.82 eV, (−1/−2) 0.97 eV and (−2/−3) 0.68 eV below HSE06's conduction-band bottom.", "At a charge of −1, with two unpaired electrons and 72% of the atoms' spin on one Ru, it has 4 N at 2.10 to 2.13 Å, where Al had 4 N at 1.85 to 1.93 Å, and lies 0.3 Å off the site. At a charge of 0, with one unpaired electron and 76% of the atoms' spin on one Ru, it has 4 N at 1.97 to 2.07 Å, where Al had 4 N at 1.85 to 1.93 Å. At a charge of −2, with three unpaired electrons and 73% of the atoms' spin on one Ru, it has 4 N at 2.15 to 2.25 Å, where Al had 4 N at 1.85 to 1.93 Å, and lies 0.3 Å off the site. At a charge of +1, it has 4 N at 1.89 to 2.01 Å, where Al had 4 N at 1.85 to 1.93 Å. At a charge of −3, with two unpaired electrons and 78% of the atoms' spin on one Ru, it has 4 N at 2.09 to 2.42 Å, where Al had 4 N at 1.85 to 1.93 Å, and lies 0.5 Å off the site.", "At a charge of −5 it can rearrange, but the best such structure that was found misses being stable by 0.47 eV where it comes nearest: it has 3 N at 2.15 to 2.45 Å and 4 Al at 2.40 to 2.49 Å, where Al had 4 N at 1.85 to 1.93 Å (of which 1 N is now 2.67 Å away), and lies 0.6 Å off the site.", "The defect's own relaxation in DD-RSH-CAM gained 0.30 eV at +5, 0.16 eV at +4, 0.13 eV at +3, 0.11 eV at +2, 0.08 eV at +1, 0.05 eV at 0, 0.06 eV at −1, 0.04 eV at −2, 0.03 eV at −3, 0.17 eV at −4 and 0.14 eV at −5.", "At a charge of +1 the defect can capture an electron from the conduction-band bottom, which frees 3.17 eV. The atoms then move, by 1.6 amu^½ Å in mass-weighted distance, and give 0.97 eV to phonons, so the emission peaks at 2.20 eV. Of that relaxation, 0.24 eV is the correction for the cell's size, mostly for the ions' polarisation beyond it. The motion and its forces are only those within the cell. By the forces that set off that motion, the phonons' mean energy is 83 meV, and so the Huang–Rhys factor is 12. That makes the band 0.67 eV wide at half its height in the cold, and 0.70 eV at 300 K. The two states' parabolas cross 1.2 eV up, which is the classical barrier to capture without light. Any error in DD-RSH-CAM's gap passes into these energies. Stiff modes rule the phonons' mean energy, so the Huang–Rhys factor is a lower bound. This isn't the light of a transition within Ru's own d or f shells, which wasn't calculated. This hybrid's light, as it's calculated here, wasn't checked against measurement.", "Where Ru has a partly filled d or f shell, its levels are less sure, since its starting structures and spins come from semilocal functionals, and a hybrid too can misplace such a shell. That near the conduction-band bottom, and at so high a charge, (−3/−4) may not lie in the gap at all, given the error of the correction for the cell's size.", "In the study in r²SCAN, the last electron at a charge of −4 is bound hardly more deeply, if at all, than one that traps itself in the perfect crystal, which gains perhaps 0.32 eV with its self-interaction avoided. So it may belong or pass to the host, and that charge may not be stable."]}, "run_times": ["HSE06 single point, with a search for lower states, in our DFT code, 2 runs (96 atoms): 156 to 1,396 s each on 8 vCPUs (AMD EPYC, Intel Xeon).", "HSE06 relaxation, with a search for lower states, in our DFT code, 19 runs (96 atoms): 151 to 4,319 s each on 8 vCPUs (AMD EPYC, Intel Xeon).", "HSE06 band edges of the host in our DFT code (16 atoms): 18 s on 16 vCPUs (AMD EPYC).", "HSE06 relaxation of the host's own cell in our DFT code (16 atoms): 50 s on 8 vCPUs (AMD EPYC).", "HSE06 band edges of the host in our DFT code (16 atoms): 128 s on 8 vCPUs (Intel Xeon).", "DD-RSH-CAM single point, with a search for lower states, in our DFT code, 2 runs (96 atoms): 243 to 3,405 s each on 8 vCPUs (AMD EPYC, Intel Xeon).", "DD-RSH-CAM relaxation, with a search for lower states, in our DFT code, 17 runs (96 atoms): 151 to 6,137 s each on 8 vCPUs (AMD EPYC, Intel Xeon).", "DD-RSH-CAM band edges of the host in our DFT code (16 atoms): 27 s on 16 vCPUs (AMD EPYC).", "DD-RSH-CAM relaxation of the host's own cell in our DFT code (16 atoms): 93 s on 8 vCPUs (AMD EPYC).", "DD-RSH-CAM band edges of the host in our DFT code (16 atoms): 83 s on 8 vCPUs (AMD EPYC).", "HSE06 single point of a reference in our DFT code, 2 runs (1 to 2 atoms): 12 to 31 s each on 8 vCPUs (AMD EPYC).", "r²SCAN single point, with a search for lower states, in our DFT code, 8 runs (96 atoms): 30 to 220 s each on 8 vCPUs (AMD EPYC, Intel Xeon).", "r²SCAN single point of a reference in our DFT code, 2 runs (1 to 2 atoms): 3 to 7 s each on 8 vCPUs (AMD EPYC).", "G₀W₀ of the host in our DFT code (16 atoms): 20 s on 16 vCPUs (AMD EPYC).", "G₀W₀ of a doped supercell in our DFT code (96 atoms): 62 s on 16 vCPUs (AMD EPYC)."]}